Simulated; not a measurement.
{"material": "amorphous SiO₂/largely crystalline HfO₂ with an oxide layer of 50% Ce and 50% Cs, at 3.6×10¹⁴ cations/cm²", "family": "thinner and thicker dipole layers between amorphous silica and largely crystalline hafnia", "design": {"dopant": "Ce", "codopant": "Cs", "share": 50, "cations": 4}, "added_cations_1e14_per_cm2": {"Ce": 1.81, "Cs": 1.81}, "method": "Learned potentials made this structure. NEP89 quenched the two films, and PET-MAD relaxed them, and then, with every mass set to 25 u, melted the middle of the stack at 5000 K, held it at 3200 K for 4.5 ps, cooled it to 1400 K in 9 ps and then to 100 K, and relaxed it. r²SCAN at 500 eV (PAW, Γ point, dipole correction) then relaxed it for up to 12 steps, towards 0.12 eV/Å. Atoms tagged 0 stayed where the potentials put them, and those tagged 2 moved as one body. The undoped stacks' and crystalline oxides' values were calculated beforehand in the DFT code, with the same PAW files. A threshold shift is the vacuum step of a blank, which is the same stack with a layer of HfO₂, less this stack's. The blank's layer has as many cations as this one. What HSE06 adds to the blank is taken from a blank with eight. No cell was tested for whether bonds still join the silica to the hafnia.", "check_against_measurements": "At this dose the method failed its check. With La, Al and Y, mean shifts from the blank were 0.165 V off, where predicting no shift gives 0.166, though the three came out in the measured order. From the stack with no layer, which wasn't the check's zero, they were 0.05 V off. The measured values were interpolated or scaled from other doses, and the other elements and quantities are unchecked at this one. No measured shift was compared for Ce. No measured shift was compared for Cs.", "limits": "There is no silicon channel, gate metal or fixed charge, and the layer was put at the interface by hand. The potentials have no explicit long-range electrostatics. PET-MAD's energies favour large dipoles more than r²SCAN's do, so it probably exaggerates differences between layers. The slab's free faces can set its gap. The melt's height is fixed by an assumed volume for each oxide, which the added thickness mostly repeats.", "note": "This is one small glass. Its step scatters from glass to glass by 0.6 to 1.2 V, depending on the layer, so only the mean of many is a prediction. A state's shares are as the DFT code divides it among the atoms, and another division would give other shares.", "zero_of_the_shifts": "The blank only adds HfO₂ to HfO₂, which should shift nothing, yet its vacuum step lies 0.21 ± 0.05 V from that of the stack with no layer, for an unknown cause. So the zero of these shifts is unsure by about that much, and those from the blank were mostly more negative than the measured ones.", "threshold_shift_of_all_cells_V": {"mean": -0.886, "standard_error": 0.075, "cells": 119, "mean_from_the_stack_with_no_layer": -0.658}, "r2SCAN": {"vacuum_step_hafnia_less_silica_eV": -0.218, "slab_gap_eV": 0.936, "highest_filled_state_shares": {"Si": 0.0, "O": 0.74, "Hf": 0.02, "Cs": 0.0, "Ce": 0.24}, "lowest_empty_state_shares": {"Si": 0.0, "O": 0.04, "Hf": 0.0, "Cs": 0.0, "Ce": 0.96}, "threshold_shift_V": -0.713, "largest_force_left_eV_per_angstrom": 0.061, "dopants": {"Ce": {"effective_coordination_number": 2.87, "oxygen_bond_angstrom": 2.072, "share_of_its_oxygens_on_Si": 0.14, "share_of_its_oxygens_on_Hf": 0.71}, "Cs": {"effective_coordination_number": 7.38, "oxygen_bond_angstrom": 3.165, "share_of_its_oxygens_on_Si": 0.41, "share_of_its_oxygens_on_Hf": 0.53}}, "Si_O_Si_bridges": 47, "oxygens_on_one_Si": 2, "O_O_bonds": 0}, "structure_from_the_learned_potentials": {"cell_angstrom": [10.5, 10.5, 28.0], "elements": "Si O Si O O Si Si O Si O O O O Si O Si O O O O Si O Si O O Si Si Si O O O O Si O O Si O O O Si O O O Si O Si O O O O O O O Si Si O O O O O O O Si Si Si O Si O O Si O O O Hf O O O Hf Hf O Hf O O O O O O O O O O Hf O O O Hf O O O Hf O O O O O Hf O O O Hf O Hf O Hf Hf O Hf O O O O O Hf Hf O Hf Hf O O O Hf O Hf Hf O O Hf O O O Hf O Hf Hf O O O O Cs Cs Ce O Ce", "tags": "000011000110111111111010000111101010110101001101010011001110000000001100122111212212122122211111112122112221221221221211122211112212211221222111111111111", "positions_angstrom": [[4.75, 7.036, 8.505], [2.42, 5.132, 5.759], [0.911, 1.338, 6.024], [9.968, 1.146, 5.255], [8.244, 0.58, 11.819], [7.258, 5.557, 9.22], [4.015, 5.354, 6.137], [6.361, 6.863, 8.715], [9.177, 10.267, 5.688], [10.263, 7.897, 9.771], [5.601, 0.709, 11.688], [8.077, 5.046, 7.858], [1.863, 3.584, 12.534], [4.217, 0.653, 10.839], [6.157, 4.759, 10.149], [0.244, 8.005, 11.343], [2.827, 4.313, 10.192], [10.125, 6.665, 12.005], [4.523, 0.764, 9.253], [2.087, 8.898, 9.186], [1.646, 4.783, 9.212], [4.184, 5.686, 7.746], [2.967, 8.447, 10.464], [8.884, 2.545, 7.97], [4.571, 6.675, 5.349], [6.017, 2.934, 6.112], [1.333, 4.062, 6.353], [6.992, 1.422, 11.238], [1.866, 7.819, 11.494], [6.666, 5.255, 12.922], [3.633, 9.698, 11.205], [9.097, 10.41, 7.328], [0.35, 2.956, 12.754], [2.568, 8.235, 5.368], [3.2, 1.828, 11.214], [8.727, 3.839, 6.997], [10.259, 9.467, 11.845], [7.035, 1.26, 9.612], [7.56, 3.459, 5.907], [9.746, 5.286, 11.176], [10.188, 4.301, 6.36], [7.042, 2.942, 11.696], [1.618, 2.688, 5.518], [0.97, 7.788, 8.721], [1.692, 6.345, 8.796], [9.781, 0.442, 11.3], [4.386, 8.223, 7.445], [0.204, 1.656, 11.785], [6.209, 0.022, 7.364], [9.799, 0.566, 9.697], [0.701, 8.116, 7.186], [10.209, 9.089, 5.168], [0.247, 4.68, 10.035], [3.114, 3.419, 11.503], [6.171, 10.5, 5.734], [0.667, 1.459, 7.624], [8.413, 5.746, 10.37], [4.543, 3.922, 12.073], [4.126, 7.408, 9.974], [5.818, 1.536, 5.273], [7.659, 10.104, 5.158], [1.819, 3.884, 7.874], [4.148, 8.184, 5.822], [5.887, 1.155, 8.474], [1.2, 8.951, 5.882], [4.926, 4.071, 5.72], [9.696, 1.158, 8.214], [5.078, 9.391, 5.233], [9.756, 4.133, 12.329], [6.126, 4.29, 11.756], [1.77, 10.483, 5.894], [5.759, 2.565, 7.683], [6.962, 7.678, 19.241], [4.336, 2.46, 22.418], [0.336, 9.464, 20.829], [6.037, 5.908, 16.272], [6.319, 2.553, 17.177], [2.626, 5.915, 18.29], [7.002, 7.71, 21.315], [9.625, 8.109, 18.098], [4.339, 5.959, 22.416], [3.193, 0.711, 22.839], [9.3, 1.862, 17.862], [5.635, 7.709, 22.787], [3.664, 1.155, 15.372], [0.338, 5.962, 20.829], [5.586, 9.463, 20.831], [6.758, 4.194, 19.213], [0.383, 4.21, 22.784], [8.112, 2.46, 21.026], [8.114, 5.961, 21.024], [0.603, 2.638, 18.698], [3.463, 2.098, 18.27], [1.696, 7.605, 19.186], [4.647, 7.605, 18.237], [6.073, 6.042, 18.331], [4.549, 10.171, 17.46], [1.331, 0.676, 19.108], [8.442, 4.211, 22.837], [9.856, 6.09, 18.736], [5.584, 2.462, 20.83], [3.194, 7.711, 22.838], [5.014, 8.936, 14.997], [9.628, 4.065, 19.037], [0.333, 2.459, 20.826], [9.588, 2.459, 22.414], [3.192, 4.211, 22.842], [6.206, 1.95, 14.274], [5.634, 4.209, 22.786], [9.59, 9.46, 22.417], [3.019, 6.523, 16.452], [9.587, 5.959, 22.414], [0.386, 0.712, 22.786], [5.2, 2.734, 18.78], [1.751, 4.211, 21.313], [2.864, 9.461, 21.027], [9.78, 1.608, 15.841], [5.586, 5.96, 20.83], [1.138, 2.162, 16.77], [8.17, 5.628, 17.613], [8.47, 0.201, 15.192], [8.444, 0.712, 22.841], [4.338, 9.461, 22.416], [7.001, 0.711, 21.316], [0.741, 5.728, 17.525], [0.732, 9.302, 18.472], [8.8, 8.993, 16.29], [2.218, 9.292, 17.05], [2.861, 2.461, 21.028], [2.865, 5.96, 21.027], [2.728, 0.838, 16.981], [5.634, 0.712, 22.788], [1.751, 0.71, 21.312], [3.906, 8.298, 16.472], [8.565, 7.395, 15.087], [8.113, 9.461, 21.033], [1.753, 7.71, 21.313], [8.656, 3.496, 15.842], [8.444, 7.708, 22.841], [0.385, 7.712, 22.785], [7.0, 4.21, 21.313], [6.465, 0.806, 19.258], [5.939, 9.449, 18.715], [8.098, 3.452, 17.773], [7.095, 9.401, 17.099], [10.396, 10.202, 16.766], [4.402, 4.769, 18.411], [0.131, 2.426, 14.225], [6.63, 8.277, 12.428], [3.749, 4.055, 15.064], [5.874, 0.57, 15.449], [1.826, 4.179, 19.223], [7.679, 5.49, 15.09]]}, "structure_after_r2SCAN": {"cell_angstrom": [10.5, 10.5, 28.0], "elements": "Si O Si O O Si Si O Si O O O O Si O Si O O O O Si O Si O O Si Si Si O O O O Si O O Si O O O Si O O O Si O Si O O O O O O O Si Si O O O O O O O Si Si Si O Si O O Si O O O Hf O O O Hf Hf O Hf O O O O O O O O O O Hf O O O Hf O O O Hf O O O O O Hf O O O Hf O Hf O Hf Hf O Hf O O O O O Hf Hf O Hf Hf O O O Hf O Hf Hf O O Hf O O O Hf O Hf Hf O O O O Cs Cs Ce O Ce", "tags": "000011000110111111111010000111101010110101001101010011001110000000001100122111212212122122211111112122112221221221221211122211112212211221222111111111111", "positions_angstrom": [[4.75, 7.036, 8.505], [2.42, 5.132, 5.759], [0.911, 1.338, 6.024], [9.968, 1.146, 5.255], [8.252, 0.608, 11.814], [7.252, 5.558, 9.217], [4.015, 5.354, 6.137], [6.361, 6.863, 8.715], [9.177, 10.267, 5.688], [10.262, 7.884, 9.764], [5.606, 0.71, 11.671], [8.077, 5.046, 7.858], [1.83, 3.592, 12.512], [4.214, 0.669, 10.834], [6.149, 4.76, 10.133], [0.238, 7.988, 11.339], [2.814, 4.333, 10.19], [10.147, 6.632, 11.988], [4.523, 0.761, 9.246], [2.076, 8.911, 9.179], [1.647, 4.797, 9.2], [4.184, 5.686, 7.746], [2.958, 8.466, 10.456], [8.884, 2.545, 7.97], [4.571, 6.675, 5.349], [6.017, 2.934, 6.112], [1.333, 4.062, 6.353], [6.992, 1.438, 11.233], [1.862, 7.82, 11.476], [6.652, 5.316, 12.869], [3.608, 9.724, 11.199], [9.097, 10.41, 7.328], [0.321, 2.947, 12.711], [2.568, 8.235, 5.368], [3.216, 1.858, 11.2], [8.727, 3.839, 6.997], [10.245, 9.451, 11.829], [7.037, 1.269, 9.603], [7.56, 3.459, 5.907], [9.736, 5.28, 11.132], [10.188, 4.301, 6.36], [7.022, 2.96, 11.671], [1.618, 2.688, 5.518], [0.97, 7.788, 8.721], [1.711, 6.356, 8.774], [9.782, 0.433, 11.293], [4.386, 8.223, 7.445], [0.244, 1.622, 11.764], [6.209, 0.022, 7.364], [9.792, 0.555, 9.689], [0.701, 8.116, 7.186], [10.209, 9.089, 5.168], [0.223, 4.697, 9.968], [3.102, 3.442, 11.504], [6.171, 10.5, 5.734], [0.667, 1.459, 7.624], [8.407, 5.77, 10.348], [4.52, 3.975, 12.064], [4.118, 7.428, 9.963], [5.818, 1.536, 5.273], [7.659, 10.104, 5.158], [1.819, 3.884, 7.874], [4.148, 8.184, 5.822], [5.887, 1.155, 8.474], [1.2, 8.951, 5.882], [4.926, 4.071, 5.72], [9.696, 1.158, 8.214], [5.078, 9.391, 5.233], [9.725, 4.088, 12.227], [6.106, 4.308, 11.75], [1.77, 10.483, 5.894], [5.759, 2.565, 7.683], [6.749, 7.824, 19.156], [4.117, 2.613, 22.333], [0.117, 9.617, 20.744], [5.844, 6.065, 16.181], [6.116, 2.72, 17.099], [2.414, 6.067, 18.202], [6.783, 7.863, 21.23], [9.413, 8.254, 18.01], [4.12, 6.112, 22.332], [2.974, 0.864, 22.754], [9.093, 1.998, 17.81], [5.416, 7.862, 22.702], [3.439, 1.294, 15.275], [0.119, 6.115, 20.744], [5.368, 9.616, 20.746], [6.553, 4.347, 19.135], [0.164, 4.363, 22.699], [7.893, 2.613, 20.941], [7.896, 6.114, 20.939], [0.394, 2.785, 18.63], [3.274, 2.256, 18.155], [1.479, 7.753, 19.097], [4.434, 7.745, 18.145], [5.864, 6.197, 18.26], [4.315, 10.299, 17.376], [1.139, 0.819, 19.023], [8.224, 4.364, 22.752], [9.654, 6.238, 18.664], [5.365, 2.614, 20.746], [2.976, 7.864, 22.754], [4.781, 9.072, 14.896], [9.42, 4.226, 18.963], [0.114, 2.612, 20.741], [9.369, 2.612, 22.329], [2.973, 4.364, 22.757], [5.985, 2.18, 14.198], [5.415, 4.362, 22.702], [9.372, 9.612, 22.332], [2.81, 6.667, 16.364], [9.368, 6.112, 22.329], [0.167, 0.864, 22.701], [4.99, 2.888, 18.703], [1.532, 4.364, 21.228], [2.646, 9.614, 20.942], [9.581, 1.733, 15.79], [5.368, 6.113, 20.745], [0.926, 2.305, 16.71], [7.957, 5.762, 17.511], [8.252, 0.348, 15.118], [8.226, 0.865, 22.756], [4.119, 9.614, 22.331], [6.782, 0.864, 21.231], [0.515, 5.88, 17.429], [0.52, 9.45, 18.388], [8.578, 9.154, 16.231], [1.985, 9.436, 16.956], [2.643, 2.614, 20.943], [2.646, 6.112, 20.942], [2.523, 0.979, 16.894], [5.416, 0.865, 22.703], [1.532, 0.863, 21.227], [3.682, 8.448, 16.373], [8.347, 7.558, 15.012], [7.894, 9.614, 20.948], [1.534, 7.863, 21.228], [8.492, 3.631, 15.791], [8.225, 7.861, 22.756], [0.166, 7.865, 22.7], [6.782, 4.363, 21.228], [6.246, 0.964, 19.158], [5.712, 9.602, 18.628], [7.896, 3.579, 17.722], [6.881, 9.554, 17.028], [10.174, 10.356, 16.697], [4.194, 4.927, 18.324], [0.007, 2.465, 14.174], [6.382, 8.328, 12.539], [3.621, 4.197, 15.051], [5.65, 0.761, 15.348], [1.613, 4.333, 19.135], [7.527, 5.618, 15.085]]}, "run_times": ["melt and quench of 2 cells with the learned potential PET-MAD, 64 runs (153 atoms): 3,071 to 5,132 s each on 4 vCPUs (AMD EPYC, Intel Xeon).", "r²SCAN relaxation, 125 runs (153 atoms): 310 to 4,930 s each on 16 vCPUs (AMD EPYC, Intel Xeon).", "HSE06 single point, 4 runs (153 atoms): 398 to 984 s each on 16 vCPUs (AMD EPYC, Intel Xeon).", "r²SCAN relaxation, with no result as it passed its time limit: 21,604 s on 16 vCPUs (AMD EPYC)."]}